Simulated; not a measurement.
{"material": "amorphous SiO₂/largely crystalline HfO₂ with an oxide layer of Mo, at 10.9×10¹⁴ cations/cm²", "family": "thinner and thicker dipole layers between amorphous silica and largely crystalline hafnia", "design": {"dopant": "Mo", "codopant": null, "share": 50, "cations": 12}, "added_cations_1e14_per_cm2": {"Mo": 10.88}, "method": "Learned potentials made this structure. NEP89 quenched the two films, and PET-MAD relaxed them, and then, with every mass set to 25 u, melted the middle of the stack at 5000 K, held it at 3200 K for 4.5 ps, cooled it to 1400 K in 9 ps and then to 100 K, and relaxed it. r²SCAN at 500 eV (PAW, Γ point, dipole correction) then relaxed it for up to 12 steps, towards 0.12 eV/Å. Atoms tagged 0 stayed where the potentials put them, and those tagged 2 moved as one body. The undoped stacks' and crystalline oxides' values were calculated beforehand in the DFT code, with the same PAW files. A threshold shift is the vacuum step of a blank, which is the same stack with a layer of HfO₂, less this stack's. The blank's layer has as many cations as this one. What HSE06 adds to the blank is taken from a blank with eight. No cell was tested for whether bonds still join the silica to the hafnia.", "check_against_measurements": "At this dose the method failed its check. With La, Al and Y, mean shifts from the blank were 0.37 V off, where predicting no shift gives 0.29, though the three came out in the measured order. From the stack with no layer, which wasn't the check's zero, they were 0.20 V off. The measured values were interpolated or scaled from other doses, and the other elements and quantities are unchecked at this one. No measured shift was compared for Mo.", "limits": "There is no silicon channel, gate metal or fixed charge, and the layer was put at the interface by hand. The potentials have no explicit long-range electrostatics. PET-MAD's energies favour large dipoles more than r²SCAN's do, so it probably exaggerates differences between layers. The slab's free faces can set its gap. The melt's height is fixed by an assumed volume for each oxide, which the added thickness mostly repeats.", "note": "This is one small glass. Its step scatters from glass to glass by 0.6 to 1.2 V, depending on the layer, so only the mean of many is a prediction. A state's shares are as the DFT code divides it among the atoms, and another division would give other shares.", "zero_of_the_shifts": "The blank only adds HfO₂ to HfO₂, which should shift nothing, yet its vacuum step lies 0.41 ± 0.05 V from that of the stack with no layer, for an unknown cause. So the zero of these shifts is unsure by about that much, and those from the blank were mostly more negative than the measured ones.", "threshold_shift_of_all_cells_V": {"mean": -0.455, "standard_error": 0.092, "cells": 126, "mean_from_the_stack_with_no_layer": -0.041}, "r2SCAN": {"vacuum_step_hafnia_less_silica_eV": -1.768, "slab_gap_eV": 2.278, "highest_filled_state_shares": {"O": 0.96, "Si": 0.0, "Hf": 0.01, "Mo": 0.02}, "lowest_empty_state_shares": {"O": 0.37, "Si": 0.0, "Hf": 0.03, "Mo": 0.6}, "threshold_shift_V": -0.214, "largest_force_left_eV_per_angstrom": 0.101, "dopants": {"Mo": {"effective_coordination_number": 3.88, "oxygen_bond_angstrom": 1.784, "share_of_its_oxygens_on_Si": 0.09, "share_of_its_oxygens_on_Hf": 0.47}}, "Si_O_Si_bridges": 46, "oxygens_on_one_Si": 4, "O_O_bonds": 0}, "structure_from_the_learned_potentials": {"cell_angstrom": [10.5, 10.5, 33.0], "elements": "O O O O Si O Si O O O O O Si O O Si Si Si O Si Si O O O Si O Si O O Si O O O Si O O O O O Si Si O O Si O O O O O Si Si O O O O O O Si Si O Si O O O Si Si O O Si O O Si O O Hf Hf O O O O O O O O O Hf Hf O Hf O Hf Hf Hf Hf O O Hf O Hf O O O O O O O O Hf Hf O Hf Hf Hf O O O Hf O O O O O O Hf O Hf O O O O O O Hf Hf O O O Hf O O O O Hf Hf O O O O O O Mo O Mo O Mo O O O O Mo O Mo O O O O O O Mo O O Mo O Mo O O O O O O Mo O Mo O Mo O O O O Mo O O", "tags": "101100001101111010111001000011101101111100010001011101000000111001010010112112121122211212111222212212111212222211222221211211111212212111122212111111111111111111111111111111111111111111111111", "positions_angstrom": [[3.699, 8.742, 10.166], [8.443, 6.073, 7.83], [6.246, 4.531, 11.811], [5.443, 10.305, 11.837], [9.724, 2.888, 8.312], [2.887, 0.908, 8.016], [4.263, 3.494, 6.984], [10.034, 6.24, 5.82], [0.324, 8.936, 10.395], [2.347, 0.754, 21.858], [4.219, 4.968, 6.317], [9.775, 6.336, 10.274], [3.328, 1.88, 9.24], [2.714, 7.328, 14.754], [1.024, 4.535, 11.344], [7.697, 0.242, 5.841], [1.296, 0.399, 12.66], [8.454, 5.959, 6.197], [6.49, 2.143, 10.574], [2.314, 3.567, 11.388], [4.896, 5.371, 11.649], [3.634, 6.554, 8.179], [2.22, 6.694, 6.014], [0.236, 1.335, 11.81], [1.938, 1.7, 6.93], [7.77, 4.581, 5.607], [6.352, 8.117, 6.101], [4.83, 7.526, 5.957], [7.606, 4.584, 9.764], [6.656, 0.534, 10.971], [8.635, 3.088, 11.675], [3.028, 2.708, 6.228], [8.892, 8.753, 8.873], [8.884, 5.436, 9.239], [8.655, 2.882, 7.124], [9.371, 1.844, 9.531], [6.71, 8.742, 14.108], [0.732, 7.028, 12.208], [2.188, 2.461, 10.222], [9.293, 1.677, 11.163], [7.491, 9.409, 8.484], [9.236, 10.458, 5.398], [0.541, 7.594, 7.915], [10.415, 8.406, 11.998], [6.641, 9.567, 5.369], [3.904, 3.24, 8.576], [10.012, 4.357, 8.946], [6.688, 10.006, 9.72], [6.643, 8.289, 7.684], [3.57, 7.146, 9.714], [7.224, 3.552, 10.984], [0.529, 9.528, 12.944], [7.672, 0.173, 7.475], [2.104, 6.572, 10.118], [0.144, 10.117, 7.682], [0.609, 8.67, 5.514], [5.844, 3.1, 6.813], [0.024, 8.908, 8.763], [0.727, 7.261, 6.315], [7.322, 1.73, 5.289], [0.791, 6.071, 10.919], [2.44, 2.788, 12.78], [3.682, 4.39, 11.29], [1.306, 0.767, 5.758], [0.179, 10.134, 6.052], [4.004, 10.122, 11.038], [0.671, 2.4, 7.73], [4.761, 10.407, 22.203], [3.73, 6.478, 6.581], [7.495, 7.1, 5.555], [4.257, 0.865, 10.026], [7.357, 3.101, 6.196], [10.292, 10.473, 21.986], [10.189, 1.752, 23.927], [7.426, 7.133, 27.283], [8.876, 1.651, 22.397], [4.659, 2.189, 20.774], [8.574, 1.884, 27.711], [4.888, 6.187, 16.094], [8.9, 3.635, 25.898], [7.725, 10.494, 22.057], [2.842, 2.778, 18.717], [3.324, 5.38, 27.708], [0.926, 3.631, 25.705], [0.887, 8.883, 27.663], [1.519, 3.934, 23.72], [6.73, 5.599, 17.01], [8.576, 8.882, 27.711], [6.667, 3.881, 23.642], [6.175, 3.636, 25.698], [1.127, 0.197, 23.563], [9.16, 3.498, 18.972], [9.017, 8.804, 22.441], [7.427, 3.634, 27.284], [3.33, 8.887, 27.707], [6.134, 8.885, 27.652], [4.766, 8.886, 26.178], [10.371, 5.352, 24.082], [10.018, 8.884, 26.189], [3.329, 1.884, 27.707], [0.76, 4.661, 21.887], [3.646, 3.634, 25.89], [2.568, 6.885, 21.931], [10.366, 8.95, 24.073], [1.448, 1.019, 14.17], [3.65, 7.134, 25.898], [7.302, 2.905, 20.039], [4.766, 1.886, 26.177], [7.429, 0.132, 27.284], [0.885, 1.885, 27.666], [10.017, 1.885, 26.19], [2.179, 3.632, 27.288], [6.327, 10.464, 23.578], [2.378, 8.966, 23.325], [8.899, 7.137, 25.892], [6.129, 5.384, 27.655], [2.179, 7.134, 27.288], [6.176, 7.132, 25.696], [0.928, 7.136, 25.704], [5.244, 5.363, 24.081], [3.649, 0.136, 25.891], [3.125, 3.528, 22.326], [5.591, 4.464, 18.68], [2.184, 0.133, 27.289], [2.292, 1.896, 23.968], [6.29, 7.083, 23.568], [3.349, 8.973, 20.441], [5.93, 4.484, 21.718], [4.868, 1.864, 23.852], [0.882, 5.388, 27.656], [10.402, 7.026, 15.403], [8.572, 5.386, 27.707], [4.763, 5.383, 26.18], [1.313, 7.129, 23.636], [6.133, 1.886, 27.651], [5.033, 8.783, 24.09], [7.876, 7.142, 21.755], [9.204, 5.494, 22.321], [7.548, 8.76, 23.847], [8.902, 0.134, 25.898], [0.928, 0.133, 25.708], [6.177, 0.133, 25.698], [8.417, 7.035, 19.571], [10.013, 5.387, 26.183], [6.009, 2.428, 13.544], [1.348, 6.766, 19.465], [9.678, 7.187, 18.051], [2.708, 0.003, 11.946], [4.713, 6.165, 13.067], [7.741, 5.571, 23.799], [10.093, 10.469, 19.749], [6.65, 10.317, 17.022], [1.742, 2.83, 14.539], [9.595, 1.702, 20.28], [3.846, 8.729, 22.007], [2.438, 5.526, 24.152], [8.854, 9.422, 15.584], [1.648, 5.271, 17.088], [6.202, 3.789, 16.058], [3.809, 6.061, 14.687], [0.24, 3.55, 14.598], [1.584, 3.534, 17.891], [1.23, 10.298, 19.569], [5.164, 7.539, 21.858], [10.389, 7.219, 22.19], [8.964, 8.107, 12.738], [8.464, 3.601, 22.397], [8.201, 0.51, 11.562], [5.704, 3.592, 20.19], [0.657, 4.253, 19.356], [6.835, 6.916, 18.522], [3.629, 1.843, 22.43], [8.192, 1.5, 15.221], [7.11, 3.008, 14.712], [8.087, 1.923, 17.851], [0.091, 2.543, 17.679], [7.309, 1.836, 23.726], [7.68, 6.731, 15.547], [8.051, 4.248, 14.051], [4.847, 6.483, 10.48], [0.632, 6.942, 16.961], [2.909, 4.545, 14.56], [8.212, 8.141, 14.519], [1.602, 8.303, 17.1], [1.911, 5.675, 20.648], [9.18, 8.897, 20.275], [2.353, 2.686, 16.198], [9.51, 10.316, 18.05], [3.355, 4.975, 20.075], [8.154, 0.52, 16.793], [8.911, 5.219, 20.259], [8.37, 4.658, 17.645]]}, "structure_after_r2SCAN": {"cell_angstrom": [10.5, 10.5, 33.0], "elements": "O O O O Si O Si O O O O O Si O O Si Si Si O Si Si O O O Si O Si O O Si O O O Si O O O O O Si Si O O Si O O O O O Si Si O O O O O O Si Si O Si O O O Si Si O O Si O O Si O O Hf Hf O O O O O O O O O Hf Hf O Hf O Hf Hf Hf Hf O O Hf O Hf O O O O O O O O Hf Hf O Hf Hf Hf O O O Hf O O O O O O Hf O Hf O O O O O O Hf Hf O O O Hf O O O O Hf Hf O O O O O O Mo O Mo O Mo O O O O Mo O Mo O O O O O O Mo O O Mo O Mo O O O O O O Mo O Mo O Mo O O O O Mo O O", "tags": "101100001101111010111001000011101101111100010001011101000000111001010010112112121122211212111222212212111212222211222221211211111212212111122212111111111111111111111111111111111111111111111111", "positions_angstrom": [[3.675, 8.775, 10.163], [8.443, 6.073, 7.83], [6.229, 4.554, 11.766], [5.435, 10.317, 11.836], [9.724, 2.888, 8.312], [2.887, 0.908, 8.016], [4.263, 3.494, 6.984], [10.034, 6.24, 5.82], [0.317, 8.961, 10.401], [2.319, 0.889, 21.85], [4.219, 4.968, 6.317], [9.762, 6.35, 10.263], [3.316, 1.887, 9.238], [2.763, 7.584, 14.628], [1.017, 4.568, 11.318], [7.697, 0.242, 5.841], [1.293, 0.432, 12.67], [8.454, 5.959, 6.197], [6.476, 2.148, 10.593], [2.307, 3.604, 11.353], [4.88, 5.389, 11.607], [3.634, 6.554, 8.179], [2.22, 6.694, 6.014], [0.22, 1.352, 11.819], [1.938, 1.7, 6.93], [7.77, 4.581, 5.607], [6.352, 8.117, 6.101], [4.83, 7.526, 5.957], [7.612, 4.566, 9.742], [6.65, 0.535, 10.967], [8.607, 3.095, 11.702], [3.028, 2.708, 6.228], [8.89, 8.755, 8.88], [8.884, 5.434, 9.233], [8.655, 2.882, 7.124], [9.361, 1.862, 9.542], [6.693, 8.905, 14.056], [0.714, 7.051, 12.208], [2.171, 2.466, 10.218], [9.277, 1.692, 11.17], [7.491, 9.409, 8.484], [9.236, 10.458, 5.398], [0.541, 7.594, 7.915], [10.423, 8.443, 12.002], [6.641, 9.567, 5.369], [3.904, 3.24, 8.576], [10.012, 4.357, 8.946], [6.684, 10.011, 9.717], [6.643, 8.289, 7.684], [3.559, 7.178, 9.702], [7.216, 3.562, 10.973], [0.549, 9.55, 12.963], [7.672, 0.173, 7.475], [2.091, 6.619, 10.114], [0.144, 10.117, 7.682], [0.609, 8.67, 5.514], [5.844, 3.1, 6.813], [0.024, 8.908, 8.763], [0.727, 7.261, 6.315], [7.322, 1.73, 5.289], [0.776, 6.105, 10.908], [2.444, 2.885, 12.776], [3.675, 4.418, 11.202], [1.306, 0.767, 5.758], [0.179, 10.134, 6.052], [3.994, 10.147, 11.041], [0.671, 2.4, 7.73], [4.728, 10.579, 22.2], [3.73, 6.478, 6.581], [7.495, 7.1, 5.555], [4.253, 0.887, 10.031], [7.357, 3.101, 6.196], [10.259, 10.635, 21.957], [10.205, 1.939, 23.882], [7.415, 7.282, 27.259], [8.846, 1.803, 22.38], [4.589, 2.359, 20.764], [8.563, 2.032, 27.687], [4.799, 6.25, 16.017], [8.889, 3.783, 25.874], [7.691, 10.646, 22.039], [2.863, 2.989, 18.632], [3.313, 5.528, 27.684], [0.916, 3.779, 25.681], [0.876, 9.031, 27.639], [1.481, 4.05, 23.694], [6.644, 5.776, 16.986], [8.564, 9.03, 27.687], [6.621, 4.011, 23.605], [6.164, 3.784, 25.674], [1.11, 0.348, 23.534], [9.112, 3.668, 18.912], [8.99, 8.954, 22.425], [7.416, 3.782, 27.26], [3.319, 9.036, 27.683], [6.123, 9.033, 27.628], [4.755, 9.034, 26.154], [10.336, 5.486, 24.053], [10.007, 9.032, 26.165], [3.318, 2.033, 27.683], [0.718, 4.813, 21.869], [3.635, 3.782, 25.866], [2.532, 7.015, 21.924], [10.344, 9.108, 24.044], [1.444, 1.096, 14.161], [3.639, 7.283, 25.874], [7.188, 3.097, 19.936], [4.754, 2.034, 26.153], [7.418, 0.281, 27.26], [0.874, 2.034, 27.642], [10.006, 2.033, 26.166], [2.168, 3.781, 27.264], [6.308, 10.617, 23.553], [2.354, 9.099, 23.314], [8.888, 7.285, 25.868], [6.118, 5.533, 27.631], [2.168, 7.282, 27.264], [6.165, 7.281, 25.672], [0.917, 7.285, 25.68], [5.214, 5.513, 24.053], [3.638, 0.285, 25.867], [3.055, 3.676, 22.297], [5.522, 4.757, 18.691], [2.173, 0.282, 27.265], [2.305, 2.014, 23.983], [6.263, 7.22, 23.531], [3.296, 9.122, 20.443], [5.895, 4.651, 21.68], [4.87, 2.07, 23.807], [0.871, 5.536, 27.632], [10.396, 7.172, 15.424], [8.561, 5.535, 27.683], [4.752, 5.532, 26.156], [1.279, 7.249, 23.613], [6.122, 2.035, 27.627], [5.008, 8.931, 24.062], [7.834, 7.291, 21.743], [9.156, 5.631, 22.29], [7.522, 8.909, 23.825], [8.891, 0.282, 25.874], [0.917, 0.281, 25.684], [6.166, 0.281, 25.674], [8.364, 7.193, 19.55], [10.002, 5.535, 26.159], [5.695, 2.638, 13.637], [1.387, 6.92, 19.44], [9.678, 7.369, 18.08], [2.705, 0.048, 11.955], [4.667, 6.147, 13.043], [7.7, 5.702, 23.768], [10.042, 10.628, 19.723], [6.594, 10.459, 17.066], [1.653, 2.929, 14.486], [9.498, 1.856, 20.249], [3.813, 8.901, 22.007], [2.394, 5.644, 24.131], [8.802, 9.557, 15.597], [1.67, 5.478, 17.08], [6.132, 3.893, 16.166], [3.697, 6.191, 14.616], [0.099, 3.534, 14.508], [1.57, 3.75, 17.862], [1.186, 10.516, 19.531], [5.107, 7.686, 21.838], [10.347, 7.357, 22.173], [8.964, 8.177, 12.747], [8.398, 3.738, 22.348], [8.19, 0.519, 11.568], [5.607, 3.796, 20.142], [0.651, 4.424, 19.351], [6.811, 7.126, 18.458], [3.598, 2.002, 22.404], [7.982, 1.578, 15.139], [6.907, 3.13, 14.734], [8.064, 2.086, 17.783], [0.052, 2.787, 17.632], [7.315, 1.974, 23.735], [7.63, 6.883, 15.512], [7.824, 4.363, 14.028], [4.842, 6.532, 10.473], [0.622, 7.131, 16.979], [2.625, 4.786, 14.478], [8.176, 8.285, 14.5], [1.585, 8.5, 17.072], [1.889, 5.812, 20.637], [9.148, 9.047, 20.262], [2.278, 2.892, 16.145], [9.462, 10.509, 18.033], [3.339, 5.102, 20.085], [8.076, 0.663, 16.746], [8.88, 5.377, 20.231], [8.299, 4.844, 17.63]]}, "run_times": ["melt and quench of 2 cells with the learned potential PET-MAD, 64 runs (192 atoms): 2,609 to 7,186 s each on 4 vCPUs (AMD EPYC, Intel Xeon).", "r²SCAN relaxation, 127 runs (192 atoms): 134 to 1,825 s each on 16 vCPUs (AMD EPYC, Intel Xeon).", "HSE06 single point, 4 runs (192 atoms): 673 to 874 s each on 16 vCPUs (AMD EPYC)."]}